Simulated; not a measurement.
{"material": "amorphous AlTaO₄ on InGaSb₂", "family": "amorphous insulators on silicon, germanium and other cubic channels", "design": {"channel": "InGaSb2", "host": "Ta", "guest": "Al", "share": 0.5, "nitrogen": 0}, "what": "one cell of amorphous AlTaO₄", "formula": "Al18Ta18O72", "method": "Quenched from the melt with the learned potential PET-MAD, which also gave the vibrations, and relaxed with its cell in r²SCAN (our DFT code). The gap with vibrations is from one snapshot, so its difference from the gap at rest is noisy. A gap is at Γ. It passes over one filled level for every 20 anions, and up to as many empty ones that are spread over fewer than ten atoms. The optical permittivity is from r²SCAN in VASP.", "check_against_measurements": {"summary": "This method failed its check, against internal photoemission from one group on 12 channels and photoemission from seven groups on silicon. Between channels, a change in the insulator's conduction edge over the channel's valence edge was 0.68 eV off (root mean square), where 0.5 was allowed and predicting no change gives 0.70. A change of insulator was 0.69 eV off for electrons, against 0.64, and 0.87 for holes, against 0.92. Without silica, both were about twice as far off as predicting no change. Against internal photoemission, the conduction edges of insulators other than silica lay 0.5 eV too low on silicon, on average, and 0.5 eV too high on germanium. Barriers for holes were 0.7 eV too high on average, and Al₂O₃'s and HfO₂'s on silicon 0.9 to 2.3 eV too high. Nine of the alloy channels weren't compared, SiGe among them. The channel's gap, which the barrier for electrons subtracts, is unchecked, as are the density, the permittivity and the bonds.", "properties": {}}, "caveats": ["By our own rule, a cell is partly crystallised if its cations' strongest Bragg peak is over half a perfect crystal's. Glassy ones have 0.15 to 0.4 of it, and some lie between.", "The hybrid's gaps of these glasses can miss those of real films by about 2 eV either way. Silica's is 9.9 eV against a measured 8.9 (Afanas'ev and Stesmans, 2000)."], "quench_ps": 13.8, "partly_crystallised": false, "density_g_cm3": 4.887, "optical_permittivity_zz": 2.973, "gap_ev": {"r2scan": 4.272, "hse06": 5.432, "dielectric_dependent_pbe0": 7.056, "dielectric_dependent_pbe0_with_vibrations": 7.119}, "cations": {"Al": {"anions_around": 4.167, "median_bond_angstrom": 1.773}, "Ta": {"anions_around": 5.167, "median_bond_angstrom": 1.913}}, "largest_force_left_ev_angstrom": 0.031, "structure_from_learned_potential": {"lattice_angstrom": [[11.909, 0.0, 0.0], [0.0, 11.909, 0.0], [0.0, 0.0, 11.909]], "sites_fractional": [["O", 0.1603, 0.6487, 0.4364], ["O", 0.5117, 0.321, 0.538], ["Al", 0.1261, 0.079, 0.6869], ["O", 0.4337, 0.7733, 0.7316], ["O", 0.2244, 0.8209, 0.8422], ["O", 0.8675, 0.347, 0.7494], ["O", 0.0555, 0.9504, 0.6659], ["O", 0.0465, 0.1705, 0.7807], ["O", 0.0782, 0.9703, 0.2247], ["Ta", 0.933, 0.9075, 0.5841], ["O", 0.2617, 0.9133, 0.049], ["Ta", 0.6056, 0.0757, 0.79], ["O", 0.5824, 0.7461, 0.5679], ["O", 0.5166, 0.5647, 0.6881], ["O", 0.0733, 0.3263, 0.6159], ["O", 0.261, 0.5405, 0.2865], ["O", 0.6894, 0.1518, 0.4555], ["O", 0.8402, 0.4372, 0.4992], ["Ta", 0.9191, 0.6727, 0.6988], ["O", 0.0532, 0.2049, 0.0305], ["O", 0.1164, 0.1869, 0.3556], ["O", 0.4419, 0.3799, 0.3096], ["Ta", 0.0258, 0.5867, 0.4668], ["Al", 0.8291, 0.6767, 0.257], ["Ta", 0.1993, 0.2211, 0.0708], ["Al", 0.413, 0.3902, 0.4544], ["O", 0.4661, 0.0968, 0.853], ["O", 0.2376, 0.1099, 0.1716], ["Ta", 0.9261, 0.9542, 0.2016], ["O", 0.9283, 0.6194, 0.3501], ["Ta", 0.6929, 0.5245, 0.0433], ["Ta", 0.3245, 0.7041, 0.8332], ["Ta", 0.3406, 0.437, 0.2072], ["Al", 0.8028, 0.429, 0.6375], ["Al", 0.9112, 0.4515, 0.1227], ["O", 0.856, 0.0507, 0.6021], ["O", 0.6663, 0.4195, 0.6891], ["O", 0.8841, 0.8056, 0.2085], ["O", 0.4034, 0.9646, 0.2363], ["Al", 0.6161, 0.266, 0.0403], ["O", 0.9133, 0.2295, 0.4393], ["O", 0.6029, 0.1858, 0.6676], ["Ta", 0.4188, 0.645, 0.5959], ["Al", 0.5589, 0.178, 0.5172], ["O", 0.6732, 0.5131, 0.8907], ["O", 0.9624, 0.7404, 0.5467], ["O", 0.836, 0.4099, 0.9984], ["Al", 0.651, 0.5703, 0.7557], ["Al", 0.4135, 0.9943, 0.3828], ["O", 0.0669, 0.4026, 0.8439], ["Al", 0.5799, 0.8015, 0.7137], ["O", 0.1486, 0.1303, 0.5517], ["O", 0.3694, 0.7504, 0.4706], ["Al", 0.552, 0.3321, 0.6831], ["O", 0.0505, 0.4261, 0.4187], ["O", 0.7966, 0.5761, 0.6847], ["O", 0.2567, 0.9877, 0.3827], ["O", 0.4095, 0.7069, 0.9632], ["Ta", 0.215, 0.9715, 0.9028], ["Ta", 0.2535, 0.9504, 0.2041], ["O", 0.2444, 0.038, 0.7624], ["O", 0.6914, 0.1607, 0.0999], ["O", 0.22, 0.7977, 0.2623], ["O", 0.4681, 0.2585, 0.0301], ["O", 0.2941, 0.6227, 0.6893], ["O", 0.6597, 0.7131, 0.7888], ["Ta", 0.0775, 0.5354, 0.9168], ["Al", 0.906, 0.3705, 0.3865], ["O", 0.7014, 0.0237, 0.8989], ["O", 0.6276, 0.3999, 0.1025], ["O", 0.4416, 0.323, 0.7798], ["O", 0.2224, 0.3392, 0.1745], ["O", 0.0658, 0.9966, 0.9214], ["Ta", 0.1336, 0.2876, 0.4757], ["O", 0.7048, 0.7137, 0.332], ["Al", 0.7988, 0.3158, 0.8852], ["Al", 0.0131, 0.3108, 0.7429], ["O", 0.6011, 0.6418, 0.0854], ["Al", 0.9971, 0.128, 0.9175], ["O", 0.4023, 0.5123, 0.0886], ["Al", 0.7744, 0.0931, 0.006], ["O", 0.2208, 0.5908, 0.9032], ["O", 0.997, 0.9816, 0.4465], ["O", 0.2639, 0.3207, 0.9532], ["O", 0.8365, 0.0388, 0.2978], ["Ta", 0.8329, 0.0977, 0.4489], ["O", 0.5391, 0.9063, 0.3959], ["O", 0.9834, 0.643, 0.8448], ["Ta", 0.3892, 0.2385, 0.9006], ["O", 0.8849, 0.0109, 0.0624], ["O", 0.7772, 0.8974, 0.4796], ["O", 0.4059, 0.534, 0.4852], ["O", 0.45, 0.1059, 0.4637], ["O", 0.6592, 0.2627, 0.8929], ["O", 0.5942, 0.9474, 0.7061], ["O", 0.8201, 0.5768, 0.1419], ["Al", 0.1295, 0.053, 0.4203], ["O", 0.8619, 0.1817, 0.9183], ["O", 0.8979, 0.3796, 0.2444], ["Al", 0.4558, 0.6522, 0.0936], ["O", 0.015, 0.5612, 0.6287], ["O", 0.2778, 0.3372, 0.4742], ["O", 0.0376, 0.5075, 0.064], ["Ta", 0.3012, 0.692, 0.34], ["O", 0.2765, 0.1183, 0.9586], ["O", 0.8692, 0.8226, 0.712], ["Ta", 0.6513, 0.814, 0.4398], ["O", 0.4165, 0.6916, 0.2314]]}, "structure_after_r2scan": {"lattice_angstrom": [[12.094, 0.058, 0.282], [0.058, 11.85, 0.099], [0.282, 0.099, 11.612]], "sites_fractional": [["O", 0.163, 0.6295, 0.431], ["O", 0.5121, 0.3213, 0.5281], ["Al", 0.122, 0.0787, 0.6984], ["O", 0.4285, 0.7662, 0.7229], ["O", 0.2214, 0.8224, 0.842], ["O", 0.8684, 0.3585, 0.7487], ["O", 0.0471, 0.9531, 0.6795], ["O", 0.0396, 0.1675, 0.7925], ["O", 0.0738, 0.951, 0.2099], ["Ta", 0.9321, 0.9114, 0.5939], ["O", 0.2744, 0.9074, 0.0493], ["Ta", 0.6074, 0.0729, 0.7867], ["O", 0.5854, 0.7419, 0.5681], ["O", 0.518, 0.5489, 0.6797], ["O", 0.0718, 0.3279, 0.6213], ["O", 0.2853, 0.5254, 0.2744], ["O", 0.6792, 0.138, 0.4468], ["O", 0.8593, 0.4544, 0.4928], ["Ta", 0.9144, 0.6724, 0.7017], ["O", 0.0496, 0.21, 0.0427], ["O", 0.1119, 0.1914, 0.3621], ["O", 0.4525, 0.3668, 0.297], ["Ta", 0.0228, 0.5814, 0.4602], ["Al", 0.8314, 0.6851, 0.2535], ["Ta", 0.1944, 0.2169, 0.076], ["Al", 0.4163, 0.391, 0.4423], ["O", 0.4772, 0.1004, 0.8704], ["O", 0.2244, 0.0997, 0.176], ["Ta", 0.9278, 0.9572, 0.1796], ["O", 0.9353, 0.633, 0.3418], ["Ta", 0.6993, 0.527, 0.0414], ["Ta", 0.3165, 0.7013, 0.8339], ["Ta", 0.3589, 0.4193, 0.1863], ["Al", 0.8108, 0.4359, 0.6327], ["Al", 0.9099, 0.4572, 0.1274], ["O", 0.8414, 0.0471, 0.6087], ["O", 0.6731, 0.4129, 0.6755], ["O", 0.8748, 0.8125, 0.1855], ["O", 0.3997, 0.962, 0.236], ["Al", 0.6075, 0.2703, 0.0575], ["O", 0.8947, 0.2271, 0.4466], ["O", 0.5964, 0.1844, 0.6624], ["Ta", 0.422, 0.6399, 0.5927], ["Al", 0.5504, 0.174, 0.5111], ["O", 0.6906, 0.4894, 0.8827], ["O", 0.965, 0.7466, 0.5498], ["O", 0.8421, 0.4249, 0.0003], ["Al", 0.6477, 0.5592, 0.7523], ["Al", 0.4074, 0.9911, 0.3845], ["O", 0.0638, 0.4003, 0.8515], ["Al", 0.573, 0.7927, 0.7175], ["O", 0.1503, 0.1316, 0.5596], ["O", 0.3701, 0.7474, 0.4703], ["Al", 0.5528, 0.3372, 0.6722], ["O", 0.0554, 0.4203, 0.4111], ["O", 0.7915, 0.5812, 0.6815], ["O", 0.2496, 0.9843, 0.3872], ["O", 0.4032, 0.7118, 0.9587], ["Ta", 0.2219, 0.9739, 0.9077], ["Ta", 0.2533, 0.9392, 0.2083], ["O", 0.2453, 0.0403, 0.761], ["O", 0.6786, 0.1573, 0.1102], ["O", 0.2274, 0.785, 0.2677], ["O", 0.4592, 0.2761, 0.0522], ["O", 0.297, 0.6136, 0.6883], ["O", 0.6395, 0.698, 0.7988], ["Ta", 0.0728, 0.5353, 0.9202], ["Al", 0.9144, 0.3638, 0.387], ["O", 0.7147, 0.0359, 0.8863], ["O", 0.6315, 0.407, 0.1123], ["O", 0.4494, 0.3262, 0.7827], ["O", 0.2285, 0.333, 0.1764], ["O", 0.0773, 0.0026, 0.939], ["Ta", 0.1416, 0.291, 0.4809], ["O", 0.706, 0.7186, 0.3297], ["Al", 0.7877, 0.3399, 0.886], ["Al", 0.0075, 0.309, 0.7538], ["O", 0.6063, 0.649, 0.0631], ["Al", 0.9844, 0.1267, 0.9396], ["O", 0.4178, 0.5127, 0.0717], ["Al", 0.7654, 0.1176, 0.9974], ["O", 0.2153, 0.5894, 0.9058], ["O", 0.9966, 0.9866, 0.4543], ["O", 0.2662, 0.3222, 0.953], ["O", 0.8501, 0.0382, 0.2916], ["Ta", 0.8233, 0.0904, 0.4488], ["O", 0.5367, 0.9091, 0.3968], ["O", 0.9769, 0.6409, 0.8483], ["Ta", 0.3966, 0.2445, 0.911], ["O", 0.8882, 0.0352, 0.0411], ["O", 0.7746, 0.9027, 0.4756], ["O", 0.409, 0.537, 0.4683], ["O", 0.4404, 0.1043, 0.4649], ["O", 0.6587, 0.2653, 0.9091], ["O", 0.5885, 0.9392, 0.7137], ["O", 0.8151, 0.5792, 0.1475], ["Al", 0.1272, 0.057, 0.4292], ["O", 0.8623, 0.2098, 0.9234], ["O", 0.8976, 0.3736, 0.2447], ["Al", 0.4622, 0.6535, 0.0829], ["O", 0.0099, 0.5605, 0.6266], ["O", 0.2842, 0.3392, 0.4756], ["O", 0.0364, 0.5153, 0.0741], ["Ta", 0.3115, 0.6755, 0.3404], ["O", 0.2834, 0.1213, 0.9616], ["O", 0.8588, 0.8207, 0.7203], ["Ta", 0.6513, 0.8203, 0.4381], ["O", 0.4256, 0.6904, 0.2259]]}, "run_times": ["r²SCAN and HSE06 on the channel's crystal in our DFT code (8 atoms): 296 s on 16 vCPUs (Intel Xeon).", "melt, quench and vibrations of the glass with PET-MAD, 6 runs (108 atoms): 1,697 to 1,790 s each on 4 vCPUs (AMD EPYC).", "r²SCAN relaxation of the glass in our DFT code, 6 runs (108 atoms): 125 to 575 s each on 16 vCPUs (AMD EPYC).", "levels of the glass in our DFT code, once with HSE06 and twice with dielectric-dependent PBE0, 6 runs (108 atoms): 189 to 618 s each on 16 vCPUs (AMD EPYC, Intel Xeon).", "melt and quench of the insulator on the channel with PET-MAD, 10 runs (274 atoms): 667 to 1,857 s each on 16 vCPUs (AMD EPYC, Intel Xeon).", "r²SCAN relaxation of the stack in our DFT code, 10 runs (274 atoms): 377 to 624 s each on 16 vCPUs (AMD EPYC, Intel Xeon)."]}